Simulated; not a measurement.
{"formula": "CaMg3O4", "space_group": "Cmmm", "property": "Bader charges", "method": {"name": "r²SCAN, with Bader's analysis of the density", "program": "our DFT code", "known_error": "In our tests on over 100 crystals, our DFT code's and VASP's mean charges of an element differed by 0.01 e in the median, and by about 0.3 e at most, in perchlorates, where our DFT code's match a calculation with all the electrons."}, "notes": ["Sites are numbered by element in the order of the structure's list, and are given only where an element's atoms differ by 0.05 e or more.", "A Bader charge is not an oxidation state: in a salt it's usually smaller, and in an alloy it also counts how the atoms share the space.", "Our own script averages the atoms' charges, and gives any maximum of the density on a bond between two like atoms of a non-metal or metalloid to those atoms.", "The remaining notes are on the crystal's structure and ground state.", "The gap in r²SCAN is typically 20 to 30% too narrow, by our tests."], "structure": {"cell": {"a": 6.194, "b": 8.747, "c": 3.089}, "sites": [["Ca", "2a", 0, 0, 0], ["Mg", "2b", 0.5, 0, 0], ["Mg", "4f", 0.25, 0.25, 0.5], ["O", "4h", 0.268, 0, 0.5], ["O", "4i", 0, 0.2588, 0]], "relaxed_in": "r²SCAN", "starting_structure": "a calculated one from the Alexandria database"}, "values": {"mean_charges_e": {"Ca": 1.48, "Mg": 1.74, "O": -1.68}, "charges_of_unlike_sites_e": {"O1": -1.65, "O2": -1.7}, "mean_basin_volumes_Å3": {"Ca": 10.2, "Mg": 4.8, "O": 14.8}}, "ground_state": {"method": "r²SCAN", "program": "our DFT code", "energy_above_hull_meV_per_atom": 97, "magnetic_order": "none"}, "run_times": {"this_property": ["Our DFT code, r²SCAN single point with Bader charges (8 atoms, 432 k-points): 7 s on 4 vCPUs (AMD EPYC)."]}}